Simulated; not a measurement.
{"formula": "Cs2SnSb2", "space_group": "Ibam", "property": "Mössbauer parameters", "of": {"nucleus": "121Sb"}, "method": {"name": "r²SCAN+rVV10", "program": "dft", "known_error": "In our tests its isomer shifts missed 16 measured ones by 0.5 mm/s on average, and its quadrupole couplings missed 83 measured ones of various elements, three of them Sb's, by 10% in the median."}, "notes": ["The parameters are for atoms at rest. Velocities are for the γ ray of 37.13 keV. The coupling is eQVzz, for the ground level's tabulated quadrupole moment Q of −543 mb (Stone, IAEA, INDC(NDS)-0833, 2021).", "The isomer shift is against InSb, from the density at the nucleus by a straight line that is fitted to the measured shifts of 16 sites. In our tests that line put InSb itself at +0.47 mm/s, and not at zero. How well it ranks similar crystals hasn't been tested.", "Spin–orbit coupling is left out, which can move the gradients at and beside Sn and Sb. In our tests it moved some heavy elements' by next to nothing, and Bi's in Bi₂Se₃ by over half.", "The remaining notes are on the crystal's structure and ground state.", "Without spin–orbit coupling, a narrow gap in r²SCAN+rVV10 of a compound of Sb, Te, Hg or Tl can be too wide as well as too narrow."], "structure": {"cell": {"a": 8.05, "b": 15.502, "c": 7.447}, "sites": [["Cs", "8j", 0.1694, 0.358, 0], ["Sn", "4a", 0, 0, 0.25], ["Sb", "8j", 0.1768, 0.1037, 0]], "relaxed_in": "r²SCAN+rVV10", "starting_structure": "a calculated one, made by putting other elements into a structure from the Materials Project or the Crystallography Open Database and relaxing it with the learned potential PET-OMat"}, "values": {"sites": {"Sb": {"isomer_shift_mm_per_s": -0.26, "quadrupole_coupling_mm_per_s": 15.79, "Vzz_1e21_V_per_m2": -36.0, "asymmetry": 0.58, "Vzz_axis": "at 87° to its shortest bond (to Sn)"}}}, "ground_state": {"method": "r²SCAN+rVV10", "program": "dft", "energy_above_hull_meV_per_atom": 0, "magnetic_order": "none"}, "notes_on_the_results": {"notes": ["By Löwdin's projections, Sb's valence shell holds 1.64 s and 3.68 p electrons, of which the p orbital along the axis of Vzz holds 1.53 electrons, and the two across it 1.07 each on average. These counts move charge from anions to cations, so they compare only between sites with like neighbours, and to about 0.03 electron. In our tests such counts followed large changes of a gradient, but not always those of about 10%. In a few test crystals an s electron was worth about −19 mm/s of shift, and a p electron +1."]}, "run_times": {"this_property": ["r²SCAN+rVV10 single point with electric field gradients (10 atoms, 96 k-points): 36 s on 4 vCPUs (Intel Xeon).", "r²SCAN+rVV10 single point (10 atoms, 96 k-points): 45 s on 4 vCPUs (Intel Xeon).", "Together these used 5.4 vCPU-minutes."]}}